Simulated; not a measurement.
{"subject": "Diffusion of one Ru adatom on bare NiSi(010), in the setting Pnma, whose b is the shortest axis", "series": ["Adatoms on bare NiSi(010), in the setting Pnma, whose b is the shortest axis, in which the adatom changes", "Ru adatoms on bare faces of compounds and semiconductors, in which the substrate changes"], "substrate": "The cell has Ni₄₀Si₄₀ and one adatom, in 10.18 × 11.09 Å at 90°, and is 22.1 Å high. The slab was cut from the bulk crystal, with 5 atomic layers. The lowest 2 are held at the bulk's places. Its lattice constants are r²SCAN+rVV10's. This five-layer slab takes a (1×2) distortion of up to 0.5 Å, which is calculated and not a measured one, and an adsorbate can change it. So a structure in which the slab's atoms have moved far can count some of that gain as binding. The clean slab was relaxed in each semilocal method, also from one random shake, which found nothing lower by over 0.02 eV.", "method": {"r²SCAN+rVV10": "Plane-wave PAW in the DFT code, with a cutoff of 510 eV (the middle of a smooth one), 3 × 3 k-points centred on Γ, Gaussian smearing of 0.15 eV extrapolated to zero, and a dipole correction. Spin is collinear, with a free moment. Each site and saddle is converged to 0.03 eV/Å on DFT's own forces, and each saddle's DFT curvature along its path is negative or nearly zero, unless a doubt says otherwise. Forces had an SCF tolerance of 1e-6 eV an atom, which is looser than the default. Each energy had the default, and the program's search for lower electronic states.", "rev-vdW-DF2": "Converged in the same way in the same cell, with a cutoff of 420 eV. Its points began at r²SCAN+rVV10's, and it had no search of its own for other sites or paths.", "RPBE": "Converged in the same way in the same cell, with a cutoff of 420 eV. Its points began at r²SCAN+rVV10's, and it had no search of its own for other sites or paths.", "search": "The learned potential PET-OMat-S v1.0.0 and then PET-MAD-S v1.6.0, corrected to this case's 75 r²SCAN+rVV10 points, proposed the structures. From 25 unlike places it found 4 sites and traced 11 paths between sites. Exchange with the surface's atoms isn't covered. Every energy here is DFT's, but which sites a saddle joins, and the stability of each point in other directions, rest on that corrected potential.", "left_out": "The energies have no zero-point or thermal part, and no spin–orbit coupling. The cell is neutral, and the surface has no defects but those named."}, "known_errors": ["Against 87 measured barriers on flat faces, mostly of metals, r²SCAN+rVV10's median error is 26% (0.08 eV), more often too high than too low, which misses our mark of 20%. Between cases that share an adatom or a substrate and differ by over 0.1 eV, it has the right order in 169 of 186 pairs, with a mean error of 47% of the mean difference. The measurements have errors too, and those of different laboratories sometimes differ severalfold. Only 9 of them aren't on metals (Ge(001), Si(001), TiO2(110), graphene), and there the median error is 31% (0.09 eV), or 26% in PBEsol.", "Against 26 measured adsorption energies of metal atoms, nearly all on metals, r²SCAN+rVV10's median error is 26% (0.53 eV; always guessing the measured median gives 15%), and it binds too strongly in 21. That misses our mark of 10%.", "A harder search from other starts, begun on another potential, was made for 19 random cases of this sort (4 slower ones, on the less symmetric faces above all, had not ended, and may do worse). It changed 1 of 18 barriers by over 0.03 eV (+0.12 eV), and 3 more had a value in only one of the searches. Rearranged structures are only met by chance, and it met one over 0.1 eV below the usual search's lowest in 4 of those cases. In one its lowest site was 0.1 eV (3%) lower.", "Thicker or wider slabs of this sort weren't tried with an adatom."], "meanings": "An adsorption energy is from the clean slab and the free atom, and is negative where the atom binds. A barrier for hopping is the highest saddle on the lowest route that was found from the adatom's lowest site to a copy of it, less that site's energy. A structure counts as rearranged, and not as a site, if an atom of the slab has left its place, or if the adatom lies over 2 Å below where it would touch the slab from above (by covalent radii).", "doubts": ["Some of these results are doubtful; see the notes after them."], "energies_eV": {"barrier for hopping, in the easiest direction": {"r²SCAN+rVV10": 1.889, "rev-vdW-DF2": 1.893, "RPBE": 1.765}, "barrier for hopping, in any other direction": {"r²SCAN+rVV10": 3.311, "rev-vdW-DF2": 3.364, "RPBE": 3.163}, "adsorption energy": {"r²SCAN+rVV10": -7.02, "rev-vdW-DF2": -7.331, "RPBE": -6.337}}, "agreement_between_methods": ["The barrier for hopping spans 0.128 eV among these 3 methods, or 7% of their mean size.", "The adsorption energy spans 0.994 eV among these 3 methods, or 14% of their mean size.", "They agree on the sign of each energy that more than one of them gives."], "rates_per_second": {"about": "At 25, 100, 250 and 400 °C, for crossing one copy of that saddle from the site that its barrier counts from, by transition-state theory with no tunnelling or recrossing. Every method takes r²SCAN+rVV10's prefactors, which treat the adatom alone, on a held slab, as a quantum harmonic oscillator. The prefactors haven't been checked against measurements, and an error of 0.1 eV in a barrier changes a rate 49-fold at 25 °C and 5.6-fold at 400 °C.", "hopping, in the easiest direction": {"prefactor": "6.3e12, 6.2e12, 6.1e12, 6.1e12 (from vibrations of 5.3, 5.8 and 6.3 THz at the site, and 5.5 and 5.9 THz across the saddle)", "r²SCAN+rVV10": "7.4e-20, 1.9e-13, 3.9e-6, 4.4e-2", "rev-vdW-DF2": "6.3e-20, 1.7e-13, 3.5e-6, 4.1e-2", "RPBE": "9.2e-18, 9.0e-12, 6.1e-5, 3.7e-1", "fastest_over_slowest": "1.5e2, 54, 17, 9.1"}, "hopping, in any other direction": {"prefactor": "1.1e13, 1.1e13, 1.1e13, 1.1e13 (from vibrations of 5.3, 5.8 and 6.3 THz at the site, and 3.4 and 5.4 THz across the saddle)", "r²SCAN+rVV10": "1.2e-43, 2.1e-32, 1.4e-19, 1.8e-12", "rev-vdW-DF2": "1.6e-44, 4.1e-33, 4.3e-20, 7.1e-13", "RPBE": "3.9e-41, 2.1e-30, 3.7e-18, 2.3e-11", "fastest_over_slowest": "2.5e3, 5.2e2, 86, 32"}}, "routes_in_r²SCAN+rVV10": {"barrier for hopping, in the easiest direction": "On the corrected potential the route has 2 moves, of 3.2 and 3.2 Å, and advances by (5.1, 0.0) Å.", "barrier for hopping, in any other direction": "On the corrected potential the route has 8 moves, of 0.1, 2.4, 3.0, 3.2, 3.0, 2.4, 0.1 and 3.2 Å, and advances by (5.1, 11.1) Å. A move of under 0.3 Å is the surface's own rearrangement, such as a dimer's flip."}, "sites_and_saddles_in_r²SCAN+rVV10": {"lowest site": {"nearest_neighbours_A": "1 Si at 2.29, 1 Si at 2.30, 1 Si at 2.32, 1 Ni at 2.54, 1 Si at 2.59, 1 Ni at 2.61, 1 Ni at 2.70", "height_over_the_clean_slab's_outermost_atom_A": 0.53, "most_displaced_atom_of_the_slab": "Ni, by 0.52 Å", "adatom's_Bader_charge_e": -0.87, "adatom's_Hirshfeld_moment_muB": 0.0, "change_in_the_work_function_eV": 0.03, "atoms_around_the_adatom_A": "Ru 0.00 0.00 0.00; Si -0.14 1.15 -1.98; Si -2.24 0.31 -0.42; Si 0.34 -2.26 -0.44; Ni 1.14 2.26 -0.27; Si 2.51 0.46 -0.46; Ni 1.29 -0.74 -2.14; Ni -1.26 -1.30 -2.00; Ni -1.32 2.58 -0.56; Ni -1.38 -3.74 -0.57; Si 2.11 2.80 -2.20; Si 2.16 -2.89 -2.03"}, "saddle of the hop in the easiest direction": {"energy_over_the_lowest_site_eV": 1.889, "nearest_neighbours_A": "1 Si at 2.22, 1 Si at 2.23", "height_over_the_clean_slab's_outermost_atom_A": 1.35, "most_displaced_atom_of_the_slab": "Si, by 0.47 Å", "adatom's_Bader_charge_e": -0.81, "adatom's_Hirshfeld_moment_muB": 1.22, "cell's_moment_muB": 1.23, "change_in_the_work_function_eV": -0.19, "adatom's_rough_share_of_the_motion_along_the_path": 0.9, "atoms_around_the_adatom_A": "Ru 0.00 0.00 0.00; Si 1.36 1.06 -1.40; Si -1.44 -1.06 -1.33; Ni -0.48 2.39 -1.38; Ni -0.37 0.28 -2.94; Ni 2.04 -2.45 -1.41; Ni -0.53 -3.17 -1.45; Si 0.49 -1.89 -2.95; Ni 2.18 -0.36 -3.01; Si -2.04 1.82 -2.94; Ni 2.12 3.15 -1.51; Si 3.80 -1.05 -1.34; Si -3.86 0.96 -1.34; Ni -2.94 -0.37 -2.97"}, "saddle of the hop in another direction": {"energy_over_the_lowest_site_eV": 3.311, "nearest_neighbours_A": "1 Si at 2.30, 1 Ni at 2.36, 1 Ni at 2.41", "height_over_the_clean_slab's_outermost_atom_A": 1.7, "most_displaced_atom_of_the_slab": "Ni, by 0.95 Å, with its neighbours 1 Si at 2.27, 1 Si at 2.32, 1 Ru at 2.36, 1 Si at 2.38, 1 Ni at 2.46, 1 Si at 2.53, 1 Ni at 2.54 Å", "adatom's_Bader_charge_e": -0.19, "adatom's_Hirshfeld_moment_muB": 1.97, "cell's_moment_muB": 2.24, "change_in_the_work_function_eV": -0.41, "adatom's_rough_share_of_the_motion_along_the_path": 0.64, "atoms_around_the_adatom_A": "Ru 0.00 0.00 0.00; Si 0.33 -1.62 -1.59; Ni 1.40 0.69 -1.78; Ni -1.52 -0.35 -1.84; Si -2.07 1.91 -1.69; Si -0.30 0.73 -3.35; Si 0.51 3.05 -1.71; Si 2.24 -1.07 -3.15; Si 3.21 2.04 -1.69; Ni 3.78 -0.22 -1.74"}}, "clean_surface": {"work_function_eV": {"r²SCAN+rVV10": 4.83, "rev-vdW-DF2": 4.97, "RPBE": 4.65}, "top_layer's_d_band_centre_from_the_Fermi_level_eV": {"r²SCAN+rVV10": {"Ni": -1.93}}}, "free_atom": {"moment_muB": {"r²SCAN+rVV10": 4.0, "rev-vdW-DF2": 4.0, "RPBE": 4.0}}, "notes_on_the_results": {"doubts": ["At the saddle of the hop in the easiest direction an atom far from the adatom has moved by 0.4 Å, so its energy probably depends on the cell's size.", "At the saddle of the hop in another direction an atom far from the adatom has moved by 0.8 Å, so its energy probably depends on the cell's size."]}, "run_times": ["r²SCAN+rVV10 relaxation of a clean slab (80 atoms): 416 s on 16 vCPUs (AMD EPYC).", "search for sites and paths on the learned potential PET-OMat-S v1.0.0 (81 atoms): 475 s on 8 vCPUs (Intel Xeon).", "r²SCAN+rVV10 single points that steer the search in the DFT code, 20 runs (81 atoms): 74 to 278 s each on 16 vCPUs (AMD EPYC).", "search for sites and paths on the learned potential PET-MAD-S v1.6.0, corrected to the DFT points so far, 5 runs (81 atoms): 572 to 2,237 s each on 8 vCPUs (AMD EPYC, Intel Xeon).", "r²SCAN+rVV10 points that settle a minimum, and its search for lower states, in the DFT code, 3 runs (81 atoms): 645 to 736 s each on 16 vCPUs (AMD EPYC).", "r²SCAN+rVV10 points that settle a saddle, and its search for lower states, in the DFT code, 7 runs (81 atoms): 596 to 1,789 s each on 16 vCPUs (AMD EPYC).", "r²SCAN+rVV10 single point of a clean slab, with the search for lower states, in the DFT code (80 atoms): 361 s on 16 vCPUs (AMD EPYC).", "r²SCAN+rVV10 states of a free atom in the DFT code (1 atoms): 43 s on 8 vCPUs (AMD EPYC).", "r²SCAN+rVV10 single points for the adatom's vibrations in the DFT code, 3 runs (81 atoms): 268 to 704 s each on 16 vCPUs (AMD EPYC).", "rev-vdW-DF2 relaxation of a clean slab, 2 runs (80 atoms): 69 to 359 s each on 16 vCPUs (AMD EPYC).", "rev-vdW-DF2 single point of a clean slab, with the search for lower states, in the DFT code (80 atoms): 268 s on 16 vCPUs (AMD EPYC).", "rev-vdW-DF2 states of a free atom in the DFT code (1 atoms): 24 s on 8 vCPUs (AMD EPYC).", "rev-vdW-DF2 points that settle a saddle, and its search for lower states, in the DFT code, 3 runs (81 atoms): 380 to 2,033 s each on 16 vCPUs (AMD EPYC).", "rev-vdW-DF2 points that settle a minimum, and its search for lower states, in the DFT code, 2 runs (81 atoms): 337 to 369 s each on 16 vCPUs (AMD EPYC).", "RPBE relaxation of a clean slab, 2 runs (80 atoms): 72 to 284 s each on 16 vCPUs (AMD EPYC).", "RPBE single point of a clean slab, with the search for lower states, in the DFT code (80 atoms): 242 s on 16 vCPUs (AMD EPYC).", "RPBE states of a free atom in the DFT code (1 atoms): 16 s on 8 vCPUs (AMD EPYC).", "RPBE points that settle a saddle, and its search for lower states, in the DFT code, 3 runs (81 atoms): 385 to 707 s each on 16 vCPUs (AMD EPYC).", "RPBE points that settle a minimum, and its search for lower states, in the DFT code, 2 runs (81 atoms): 311 to 461 s each on 16 vCPUs (AMD EPYC)."]}